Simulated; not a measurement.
{"formula": "ZnS", "space_group": "P3m1", "property": "orbital make-up of the electronic states", "method": {"name": "r²SCAN, with Löwdin's projections of the states", "program": "our DFT code", "known_error": "In our tests on 61 crystals, our DFT code and VASP agreed within 0.05 eV on a centre and 1 point on a share nine times in ten, but another choice of orbitals often changes a share by 10 to 60% of itself, and typically moves a centre by 0.1 eV, or by 0.3 for an early metal's d and 0.7 for a metal's p."}, "notes": ["Our DFT code projects the states on free atoms' orbitals, made orthogonal by Löwdin's method, and our own script averages over energy, so counts and shares are approximate.", "A shell's centre is the mean energy of the middle 80% of its filled states, over all its element's atoms, and its marks are the means around their 10% and 90% points. Its count includes its share of the bonds, so a formally empty shell has one too.", "In our tests against measurement (in arXiv:1505.05245 and arXiv:2007.11150), r²SCAN put the d states of Zn and Cd 1.6 to 3.2 eV too high.", "Energies are from the valence-band top, and states are counted down to −17 eV. A shell may have gaps between its marks, so its centre is a mean and needn't be a level. Weight in a distant band can pull a mark far out, and the centre too.", "The shares of the highest filled and the lowest empty state are means over any states that are degenerate with them. Those within 0.3 eV can differ, since a flatter band nearby can outweigh that state.", "The remaining notes are on the crystal's structure and ground state.", "The gap in r²SCAN is typically 20 to 30% too narrow, by our tests."], "caution": "Some of these results are doubtful; see the notes after them.", "values": {"filled_shells": {"Zn 3d": {"electrons_per_atom": 10.0, "centre_eV": -6.13, "lower_mark_eV": -6.5, "upper_mark_eV": -5.2}, "S 3p": {"electrons_per_atom": 5.2, "centre_eV": -2.63, "lower_mark_eV": -5.8, "upper_mark_eV": -0.8}}, "shares_within_0.3_eV_of_the_valence_band_top_percent": {"S 3p": 88, "Zn 3d": 10, "the rest": 2}, "shares_within_0.3_eV_of_the_conduction_band_bottom_percent": {"S 3p": 5, "the rest": 94}, "shares_of_the_highest_filled_state_percent": {"S 3p": 89, "Zn 3d": 10, "the rest": 1}, "shares_of_the_lowest_empty_state_percent": {"the rest": 100}}, "structure": {"cell": {"a": 3.81, "c": 24.91}, "sites": [["Zn", "1a", 0, 0, 0], ["Zn", "1a", 0, 0, 0.2504], ["Zn", "1a", 0, 0, 0.6253], ["Zn", "1b", "1/3", "2/3", 0.1251], ["Zn", "1b", "1/3", "2/3", 0.3755], ["Zn", "1b", "1/3", "2/3", 0.7502], ["Zn", "1c", "2/3", "1/3", 0.5004], ["Zn", "1c", "2/3", "1/3", 0.8751], ["S", "1a", 0, 0, 0.0937], ["S", "1a", 0, 0, 0.3442], ["S", "1a", 0, 0, 0.719], ["S", "1b", "1/3", "2/3", 0.2189], ["S", "1b", "1/3", "2/3", 0.4691], ["S", "1b", "1/3", "2/3", 0.8439], ["S", "1c", "2/3", "1/3", 0.594], ["S", "1c", "2/3", "1/3", 0.9688]], "relaxed_in": "r²SCAN", "starting_structure": "a calculated one from the Materials Project"}, "ground_state": {"method": "r²SCAN", "program": "our DFT code", "energy_above_hull_meV_per_atom": 0, "magnetic_order": "none"}, "notes_on_the_results": {"notes": ["The rest of the states lies in shells that aren't named, such as most elements' outer s, or in no orbital, as between the atoms. At the conduction-band bottom it is so large that the named shells are a poor description. Most metals' empty p shells aren't projected on, so their neighbours' counts and shares take in part of that weight."]}, "run_times": {"this_property": ["Our DFT code, r²SCAN single point with density of states (16 atoms, 192 k-points, 867-point k-mesh for the density of states): 33 s on 16 vCPUs (AMD EPYC)."]}}